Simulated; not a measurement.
{"what": "Modifying a surface, as before an etch: added S, on bare CoSi₂(111), ending in a Si–Co–Si trilayer", "coverage": "9 S atoms in the cell, which is 8.2 per nm², or 1 for each (1×1) cell of the unreconstructed face", "series": "The coverage changes, through 1, 4, 9, 14 and 18 in the cell.", "method": "Plane-wave PAW DFT in our DFT code, with a smooth cutoff centred on 570 eV, a shifted 3×3 mesh, a dipole correction, and Gaussian smearing of 0.2 eV, extrapolated to zero. Slabs and gases were relaxed in r²SCAN+rVV10. RPBE and rev-vdW-DF2 are single points on the r²SCAN+rVV10 structures and lattice, and of those only rev-vdW-DF2 has dispersion. The cell keeps the untreated lattice, so a modified layer can be strained. Energies have no zero-point, thermal or spin–orbit terms, and none is a barrier. Each slab's energy had a search for lower electronic states, spin-polarised ones included. Each gas is the lowest of a few shapes, in each functional's own lowest spin, which needn't be the measured ground state.", "starting_surface": "Co₂₇Si₅₄, over 109.8 Å². The slab was cut from the bulk crystal, with 3 Si–Co–Si trilayers. The lowest is held at the bulk's places.", "search": "Basin hopping with short anneals, on the learned potentials PET-MAD-XS and PET-MAD-S (1.6), which have no spin, tried 14,170 structures, with the added atoms on the surface, in its bonds and beneath it. The lowest structures at a neighbouring coverage (after a further search) and with other added elements were also tried here, first on a learned potential. The structure shown was missed by this coverage's own search, and found by a further search from a neighbouring coverage's lowest. The surface's own atoms could move, but none was added or lost. A structure didn't count if a molecule had come off, if two like added atoms had bonded, if one lay among the held atoms, or if it stood over 6 Å above the starting top. DFT calculated 17 of them and relaxed 5, with PET-MAD-S choosing the optimiser's steps. DFT ranked them without spin, apart from the few that had a search for lower states, and then tried 2 of the others again with spin. The lowest in this cell needn't be the real surface's form, nor one that it can reach.", "known_errors": "This surface's values haven't been checked against measurements. On elemental metals, r²SCAN+rVV10 overbound 14 measured adatoms by a mean 12% of their bonds (0.41 eV), and RPBE erred by 5%. Against nine measured enthalpies of reactions among main-group gases, the bare electronic energies were off by a mean 2% (0.16 eV) in r²SCAN+rVV10, 8% in RPBE, 5% in rev-vdW-DF2 and 2% in HSE06. Against four of tungsten's fluorides, which also lack spin–orbit coupling, r²SCAN+rVV10 overbound by a mean 7% (0.9 eV). Removal energies haven't been checked against measurements, and aren't etch rates. They can jump by several eV between coverages, with how well the hole heals. Of about 1,600 whose remaining atoms another calculation also reached, a fifth were over 10% lower with the rest in its lowest known form. RPBE's removal energies can be far below the others'. In one test each on Si, TiN and HfO₂, relaxing the slabs in RPBE at its own volume raised them by 1, 5 and 19% (up to 0.65 eV), which closed under a fifth of that difference. A second search, twice as hard and from another seed, ended over 0.05 eV a cell above or below the first in 3 of 78 plain overlayers, and in 33 of 76 rebuilt layers. Those 33 differed by a median 3% of the mean reaction energy (0.04 eV), and four by over 10%. On the same structures and one k-point, VASP differed from our DFT code by a mean 0.7% in both 173 reaction energies (0.01 eV) and 100 removal energies (0.03 eV). Lower structures can still have been missed. A rebuilt layer's shift of levels depends on the structure that its search ended in, which all the methods share. In 76 such layers a second search moved it by a mean 22% (0.24 eV) in r²SCAN+rVV10, and by up to 2 eV, with a change of sign. It moved 78 plain overlayers' shifts by a mean 4%, and seven of those by 0.05 to 0.5 eV. ", "lowest_structure_in_r²SCAN+rVV10": "Back bonds broken in the cell: 9. Added atoms that lie beneath a neighbour: 0. Atoms other than H, N, O, S and halogens that lie over 1.2 Å from the starting places that they best match: 3 Si (up to 4.7 Å; 3 lifted by over 1.5 Å, and at most 1.6). New bonds among the surface's own atoms: 3 Co–Si.", "reaction_energies_eV (negative is downhill)": [{"reaction": "1/2 S₂(g) → S(surface)", "mean_from_the_starting_surface": {"r²SCAN+rVV10": -2.17, "RPBE": -1.62, "rev-vdW-DF2": -2.01}, "methods_on_its_sign": "they agree", "mean_from_4_to_9_in_the_cell": {"r²SCAN+rVV10": -2.22, "RPBE": -1.68, "rev-vdW-DF2": -2.07}}, {"reaction": "S(g) → S(surface)", "mean_from_the_starting_surface": {"r²SCAN+rVV10": -4.59, "RPBE": -3.96, "rev-vdW-DF2": -4.47}, "methods_on_its_sign": "they agree"}, {"reaction": "H₂S(g) → S(surface) + H₂(g)", "mean_from_the_starting_surface": {"r²SCAN+rVV10": -1.35, "RPBE": -0.85, "rev-vdW-DF2": -1.24}, "methods_on_its_sign": "they agree"}], "taking_off_an_atom": {"about": "The energy to take one atom of the surface into the gas, alone or with ligands from within 5 Å. PET-MAD-S ranked up to 12 unlike atoms that have enough within that reach, mostly with only their own and the nearest others, and DFT relaxed what the easiest of those left behind. That had no further search, so each value is an upper bound on its reaction's energy in this cell. A lone atom was taken from a modified site. Bonds and moves are net changes, since a like atom can drop into the hole. Only these products were tried.", "from_this_surface": [{"leaves_as": "Co(g)", "its_unpaired_electrons_in_r²SCAN+rVV10": 3, "energy_eV": {"r²SCAN+rVV10": 6.12, "RPBE": 5.69, "rev-vdW-DF2": 6.54}, "methods_on_the_sign": "they agree", "bonds_cut": {"Co–Si": 5, "Co–S": 2}, "net_bonds_gained_by_the_rest": {"Si–S": 2}, "atoms_tried": 1, "largest_move_of_the_rest_Å": 0.38}, {"leaves_as": "SiS(g)", "its_unpaired_electrons_in_r²SCAN+rVV10": 0, "energy_eV": {"r²SCAN+rVV10": 3.54, "RPBE": 2.5, "rev-vdW-DF2": 3.14}, "methods_on_the_sign": "they agree", "bonds_cut": {"Co–Si": 1, "Si–S": 3}, "its_ligands": "It had 1 of its 1 ligand already.", "atoms_tried": 6, "largest_move_of_the_rest_Å": 0.36}], "from_the_starting_surface": [{"leaves_as": "Co(g)", "its_unpaired_electrons_in_r²SCAN+rVV10": 3, "energy_eV": {"r²SCAN+rVV10": 6.18, "RPBE": 5.77, "rev-vdW-DF2": 6.63}, "methods_on_the_sign": "they agree", "bonds_cut": {"Co–Si": 7}, "atoms_tried": 1, "largest_move_of_the_rest_Å": 0.15}]}, "the_modified_layer": {"about": "All in r²SCAN+rVV10, as means over each group. For the surface's own atoms, two numbers are the values before and after the modification. Bonds are judged by distance. A back bond joins two of the starting surface's atoms, other than H and terminal groups, and counts as broken once it's 25% longer or another atom has gone into it. ICOHP (more negative for a stronger covalent bond, and not a bond energy) and the bond order ICOBI come from our DFT code's own, still provisional projection, and compare only between bonds of the same elements. Bader's charges are left out where their basins are in doubt. Löwdin's depend on the projection, and show only trends.", "added_atoms": [{"atoms": "3 S, bonded to 2 Si", "height_over_those_Å": 1.41, "Bader_charge_e": -1.28, "Löwdin_charge_e": -0.24, "S–Si": {"length_Å": 2.172, "range_Å": [2.12, 2.22], "ICOHP_eV": -5.99, "ICOBI": 0.87}}, {"atoms": "3 S, bonded to 3 Si", "height_over_those_Å": 1.43, "Bader_charge_e": -1.27, "Löwdin_charge_e": -0.19, "S–Si": {"length_Å": 2.329, "range_Å": [2.23, 2.52], "ICOHP_eV": -4.12, "ICOBI": 0.6}}, {"atoms": "3 S, bonded to 3 Co", "height_over_those_Å": 0.77, "Bader_charge_e": -0.63, "Löwdin_charge_e": -0.21, "S–Co": {"length_Å": 2.261, "ICOHP_eV": -2.17, "ICOBI": 0.34}}], "lowest_and_highest_added_atom_over_the_starting_top_Å": [0.04, 2.47], "mean_distance_to_the_nearest_like_added_atom_Å": {"S": 3.59}, "the_surface's_atoms": [{"atoms": "3 Co, bonded to 1 S of the added atoms", "rise_Å": -0.08, "Bader_charge_e": [-1.02, -0.69], "change_of_Löwdin_charge_e": 0.0, "back_bonds_an_atom": {"before": 7.0, "kept": 6.0, "broken": 1.0}, "kept_back_bonds": {"to": "Si", "length_Å": [2.291, 2.31], "ICOHP_eV": [-1.99, -1.93], "ICOBI": [0.337, 0.332]}}, {"atoms": "3 Co, bonded to 2 S of the added atoms", "rise_Å": -0.06, "Bader_charge_e": [-1.02, -0.54], "change_of_Löwdin_charge_e": 0.05, "back_bonds_an_atom": {"before": 7.0, "kept": 5.0, "broken": 2.0}, "kept_back_bonds": {"to": "Si", "length_Å": [2.295, 2.29], "ICOHP_eV": [-1.91, -1.97], "ICOBI": [0.317, 0.349]}}, {"atoms": "6 Si, bonded to 1 S of the added atoms", "rise_Å": -0.04, "Bader_charge_e": [0.41, 0.82], "change_of_Löwdin_charge_e": 0.2, "back_bonds_an_atom": {"before": 3.0, "kept": 3.0}, "kept_back_bonds": {"to": "Co", "length_Å": [2.264, 2.28], "ICOHP_eV": [-2.43, -2.09], "ICOBI": [0.438, 0.349]}}, {"atoms": "3 lifted Si, bonded to 3 S of the added atoms", "rise_Å": 1.57, "Bader_charge_e": [0.41, 1.95], "change_of_Löwdin_charge_e": 0.61, "back_bonds_an_atom": {"before": 3.0, "kept": 0.0, "broken": 3.0, "new": {"Co": 1.0}}}], "broken_back_bonds_in_the_cell": 9}, "levels_eV": {"work_function_before_and_after": {"r²SCAN+rVV10": [5.33, 4.94], "RPBE": [5.05, 4.74], "rev-vdW-DF2": [5.3, 5.01]}, "its_change": {"r²SCAN+rVV10": -0.39, "RPBE": -0.31, "rev-vdW-DF2": -0.29}}, "other_structures": {"others_that_r²SCAN+rVV10_relaxed_to_within_0.01_to_0.2_eV_a_cell": 0, "some_with_other_sites_or_bonds (which needn't be the next lowest)": [{"r²SCAN+rVV10_energy_above_this_one_eV_a_cell": 0.35, "added_atoms": "5 S bonded to 2 Si; 2 S bonded to 3 Co; 1 S bonded to 1 Co and 2 Si; 1 S bonded to 3 Si. Broken bonds of the surface's own: 8. New ones: 2."}, {"r²SCAN+rVV10_energy_above_this_one_eV_a_cell": 0.69, "added_atoms": "5 S bonded to 1 Co and 1 Si; 4 S bonded to 1 Co and 2 Si. Broken bonds of the surface's own: 2."}, {"r²SCAN+rVV10_energy_above_this_one_eV_a_cell": 0.9, "added_atoms": "9 S bonded to 1 Co and 1 Si. Broken bonds of the surface's own: 0."}]}, "structure": {"about": "Relaxed in r²SCAN+rVV10, in Cartesian Å, and without its 36 deepest atoms.", "cell": [[11.259, 0.0, 0.0], [-5.629, 9.75, 0.0], [0.0, 0.0, 27.0]], "added": ["S 0.00 8.77 12.06", "S 3.85 2.11 12.05", "S 7.42 2.11 12.05", "S -3.51 8.80 11.77", "S 3.52 8.80 11.77", "S 5.63 5.14 11.77", "S -1.86 5.41 9.63", "S 1.86 5.41 9.63", "S 0.00 2.18 9.63"], "others": ["Si 3.88 0.07 11.16", "Si 7.39 0.07 11.16", "Si 5.63 3.11 11.16", "Si -3.73 8.67 9.56", "Si 5.63 5.40 9.56", "Si 3.74 8.68 9.56", "Si 3.70 2.20 9.54", "Si 7.57 2.20 9.54", "Si 0.00 8.60 9.54", "Co 3.83 0.04 8.97", "Co 7.44 0.04 8.97", "Co 5.63 3.17 8.97", "Co -1.84 3.27 8.87", "Co 0.00 6.46 8.87", "Co 1.84 3.27 8.87", "Co 0.00 0.08 8.85", "Co 3.68 6.46 8.85", "Co -3.68 6.46 8.85", "Si 5.63 7.58 8.24", "Si 1.94 1.08 8.11", "Si 3.79 4.28 8.11", "Si 9.33 1.08 8.11", "Si 7.48 4.28 8.11", "Si 1.85 7.63 8.11", "Si -1.85 7.63 8.11", "Si 5.63 1.08 8.04", "Si 0.00 4.33 8.02", "Si 3.76 0.00 6.61", "Si 5.63 3.24 6.61", "Si 7.50 0.00 6.61", "Si 7.50 6.50 6.59", "Si 5.63 9.74 6.59", "Si 3.76 6.50 6.59", "Si 9.37 3.24 6.59", "Si 0.00 6.51 6.59", "Si 1.89 3.24 6.58", "Co 5.63 7.58 5.89", "Co 1.88 1.08 5.85", "Co 3.76 4.34 5.85", "Co 9.39 1.08 5.85", "Co 7.51 4.34 5.85", "Co -1.88 7.58 5.85", "Co 1.88 7.58 5.85", "Co 0.00 4.33 5.83", "Co 5.63 1.08 5.80"]}, "run_times": ["r²SCAN+rVV10 relaxation of the starting surface in our DFT code, with other functionals' single points (81 atoms): 1,165 s on 16 vCPUs (AMD EPYC).", "r²SCAN+rVV10 relaxations of a gas in our DFT code, with other functionals' single points, 6 runs (1 to 3 atoms): 29 to 671 s each on 8 vCPUs (AMD EPYC).", "relaxations with the treatment undone, on the learned potential PET-MAD-S (1.6): 21 s on 32 vCPUs (AMD EPYC 9755).", "r²SCAN+rVV10 relaxations of the surfaces that products leave behind, in our DFT code, with other functionals' single points, 2 runs (80 to 88 atoms): 651 to 2,295 s each on 32 vCPUs (AMD EPYC 9755, Intel Xeon).", "basin hopping on the learned potentials PET-MAD-XS and PET-MAD-S (1.6), 3 runs (90 atoms): 1,208 to 1,544 s each on 16 vCPUs (AMD EPYC).", "r²SCAN+rVV10 relaxations of a coverage's candidates in our DFT code, with other functionals' single points, 3 runs (90 atoms): 1,146 to 2,775 s each on 32 vCPUs (AMD EPYC, AMD EPYC 9755, Intel Xeon).", "relaxations with a learned potential, and not DFT, 2 runs (90 atoms): 1 to 2 s each on one shared H100."]}